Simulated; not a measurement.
{"formula": "RbPO3", "space_group": "P2_1/c", "property": "electric field gradients and quadrupole couplings", "method": {"name": "r²SCAN", "program": "dft", "known_error": "In our tests on 74 crystals, 83 quadrupole couplings of various elements lay typically 10% from the measured ones, and within 25% four times in five, though small ones can be far off."}, "notes": ["The gradients are for atoms at rest. Vzz is the tensor's principal value of largest size. A coupling is the size of eQVzz/h, for the isotope's tabulated quadrupole moment Q (Stone, IAEA, INDC(NDS)-0833, 2021). A site's number counts its element's sites in the structure's order.", "The remaining notes are on the crystal's structure and ground state.", "The gap in r²SCAN is typically 20 to 30% too narrow, by our tests."], "structure": {"cell": {"a": 6.49, "b": 4.234, "c": 13.142, "beta": 113.26}, "sites": [["Rb", "4e", 0.186, 0.1393, 0.4084], ["P", "4e", 0.3607, 0.507, 0.679], ["O", "4e", 0.1516, 0.1432, 0.1767], ["O", "4e", 0.3647, 0.6596, 0.5779], ["O", "4e", 0.4349, 0.7447, 0.2811]], "relaxed_in": "r²SCAN", "starting_structure": "a measured one from the Crystallography Open Database"}, "values": {"sites": {"Rb": {"Vzz_1e21_V_per_m2": 2.38, "asymmetry": 0.35, "Vzz_axis": "at 88° to its shortest bond (to O)", "isotope": "87Rb", "quadrupole_coupling_size_MHz": 7.68, "highest_NQR_line_MHz": 3.92}, "P": {"Vzz_1e21_V_per_m2": -8.13, "asymmetry": 0.59}, "O1": {"Vzz_1e21_V_per_m2": 7.65, "asymmetry": 0.06, "isotope": "17O", "quadrupole_coupling_size_MHz": 4.73, "highest_NQR_line_MHz": 1.42}, "O2": {"Vzz_1e21_V_per_m2": 7.61, "asymmetry": 0.05, "isotope": "17O", "quadrupole_coupling_size_MHz": 4.71, "highest_NQR_line_MHz": 1.41}, "O3": {"Vzz_1e21_V_per_m2": 12.7, "asymmetry": 0.47, "isotope": "17O", "quadrupole_coupling_size_MHz": 7.85, "highest_NQR_line_MHz": 2.27}}}, "ground_state": {"method": "r²SCAN", "program": "dft", "energy_above_hull_meV_per_atom": 0, "magnetic_order": "none"}, "run_times": {"this_property": ["r²SCAN single point with electric field gradients (20 atoms, 120 k-points): 7 s on 16 vCPUs (AMD EPYC)."]}}